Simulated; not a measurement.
{"formula": "SmOF", "space_group": "R-3m", "property": "point defect", "of": {"defect": "interstitial F"}, "method": {"name": "HSE06 supercell at one k-point, with the atoms held where r²SCAN left them after a search in PBEsol, and corrected for its size", "program": "VASP 6.6.1, with our DFT code for the band gap and the permittivities, and pydefect 0.10.1 for the correction"}, "notes": ["Charges from +1 to −1 were calculated, in a supercell of 66 atoms whose images lie 10.3 Å apart. There, at one mean-value k-point, away from Γ, VASP relaxed nine defect structures with PBEsol, and then, with r²SCAN, the best at each charge that the defect held. A relaxation stops, often at its first step in the second functional, once it is predicted to gain under 4 meV more in the first or 8 meV in the second, and that gain is counted. One that runs out of steps may have up to 50 meV left. The size correction (after Kumagai and Oba) uses a static permittivity of 11.7 to 12.7 by axis.", "The remaining notes are on the crystal's structure and ground state.", "Sm is calculated as trivalent, with its 4f electrons held in the core, so their moment and levels are left out. Its PAW file is pslibrary's, regenerated with an added f projector that was set by agreement with VASP.", "Sm's empty 4f level may really lie below the conduction band, and narrow the gap.", "The gap in r²SCAN is usually too narrow, unless a real 4f level lies inside it."], "caution": "Some of these results are doubtful; see the notes after them.", "structure": {"cell": {"a": 3.898, "c": 19.401}, "sites": [["Sm", "6c", 0, 0, 0.2419], ["O", "6c", 0, 0, 0.1215], ["F", "6c", 0, 0, 0.3697]], "relaxed_in": "r²SCAN", "starting_structure": "a calculated one from the Materials Project"}, "values": {"host_band_gap_eV": 6.24, "stable_charges": null, "transition_levels": [{"charges": "+1/-1", "above_valence_band_eV": 1.55, "below_conduction_band_eV": 4.69}]}, "ground_state": {"method": "r²SCAN", "program": "our DFT code", "energy_above_hull_meV_per_atom": 0, "magnetic_order_without_4f_moments": "none"}, "notes_on_the_results": {"notes": ["VASP then ran HSE06 on four of the defect's structures and on the perfect cell, with the atoms held. Those are the states that were stable in r²SCAN or might become so, and the hybrid hasn't tested any other charge. The valence-band top is the perfect cell's highest level, moved by r²SCAN's step from its k-point to the true top, and the gap of 6.2 eV is HSE06's by our DFT code. The 4f electrons of Sm are held in the core, so any band edge, level or trapping that they would bring is left out.", "The study in r²SCAN has these doubts. A separate search, for the crystal's doping limits, found this defect lower, with a formation energy at the valence-band top of −0.38 eV at a charge of +2. So which charges are stable isn't settled, nor is any level or energy that this undercuts. The hybrid ran only on its structures, so a level beside a charge of +2 isn't settled here either.", "As the Fermi level rises through the gap, the defect's charge seems to go from +1 to −1. (+1/−1) lies 1.55 eV above the valence-band top and 4.69 eV below the conduction-band bottom. It takes more than one electron at once (negative U), and there the charge 0 lies 0.78 eV higher.", "Counting from the valence-band top, the study from r²SCAN's energies, in the same gap, has (+1/−1) at 1.40 eV.", "At a charge of −1, it has 6 O at 2.53 Å, 2 F at 2.57 to 2.61 Å and 6 Sm at 2.59 to 2.62 Å. At a charge of +1, it has 4 Sm at 2.43 to 2.56 Å, 3 O at 2.65 to 2.81 Å and 3 F at 2.69 Å, and one O atom has moved 2.7 Å away from it.", "At a charge of +1, HSE06 leaves a force of 0.8 eV/Å, net of any in the perfect cell, on an atom, so that state might gain up to some tenths of an eV by relaxing.", "Only its likeliest places were calculated, so a lower one may have been missed. At a charge of +1 it has pushed one O so far that it may have taken that atom's site, and left that atom as the interstitial. The two may then cost less apart. Only the nearest neighbours are listed, so longer bonds may be left out.", "HSE06 often makes so wide a gap too narrow, by a few tenths of an eV or, in the widest, by over 2 eV, so levels may lie further from one edge or both than is given, and one just inside the true gap may be missed."], "on_the_method": {"known_error": "This sort of defect wasn't checked systematically, but donors' levels deeper than 0.1 eV were 0.3 eV from measured ones on average, and anion vacancies' 0.5 eV."}}, "run_times": {"this_property": ["Our DFT code, r²SCAN single point (6 atoms, 108 k-points): 3 s on 4 vCPUs (Intel Xeon 6975P-C).", "Our DFT code, HSE06 single point with band energies (6 atoms, 64 k-points, bands at 2 k-points): 18 s on 16 vCPUs (Intel Xeon).", "Our DFT code, r²SCAN single point with band energies (6 atoms, 256 k-points, bands at 4 k-points): 9 s on 4 vCPUs (Intel Xeon Platinum 8259CL).", "Our DFT code, r²SCAN DFPT Γ-point phonons, permittivity and Born charges with their ground state (6 atoms, 108 k-points): 70 s on 4 vCPUs (AMD EPYC).", "pydefect, finite-size charge corrections, 21 runs: 2 to 3 s each on 4 vCPUs (AMD EPYC), summing to 43 s.", "Its runs, timed or not, include those on the perfect crystal, and the semilocal search for the defect's structures."]}}